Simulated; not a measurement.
{"formula": "Pr4Mg7Ge6", "space_group": "C2/m", "property": "Bader charges", "method": {"name": "r²SCAN, with Bader's analysis of the density", "program": "our DFT code", "known_error": "In our tests on ten compounds of lanthanides with 4f in the core, our DFT code's charge on the lanthanide was 0.03 to 0.08 e higher than VASP's, and no other element's differed by more."}, "notes": ["Sites are numbered by element in the order of the structure's list, and are given only where an element's atoms differ by 0.05 e or more.", "A Bader charge is not an oxidation state: in a salt it's usually smaller, and in an alloy it also counts how the atoms share the space.", "Our own script averages the atoms' charges, and gives any maximum of the density on a bond between two like atoms of a non-metal or metalloid to those atoms.", "Electrons between the atoms, as in an electride, count as an atom's unless the density has a maximum there.", "The remaining notes are on the crystal's structure and ground state.", "Pr is calculated as trivalent, with its 4f electrons held in the core, so their moment and levels are left out. Its PAW file is pslibrary's, regenerated with an added f projector that was set by agreement with VASP."], "caution": "The crystal's structure or ground state is in some doubt; see the notes after the results.", "values": {"mean_charges_e": {"Pr": 1.37, "Mg": 1.48, "Ge": -2.64}, "charges_of_unlike_sites_e": {"Pr1": 1.51, "Pr2": 1.24, "Mg1": 1.43, "Mg2": 1.5, "Mg3": 1.46, "Mg4": 1.49, "Ge1": -2.72, "Ge2": -2.59, "Ge3": -2.62}, "mean_basin_volumes_Å3": {"Pr": 23.4, "Mg": 7.5, "Ge": 41.5}}, "structure": {"cell": {"a": 16.764, "b": 4.435, "c": 12.575, "beta": 122.41}, "sites": [["Pr", "4i", 0.1301, 0, 0.3408], ["Pr", "4i", 0.2332, 0, 0.1127], ["Mg", "2a", 0, 0, 0], ["Mg", "4i", 0.1889, 0, 0.6551], ["Mg", "4i", 0.4389, 0, 0.1042], ["Mg", "4i", 0.4605, 0, 0.3614], ["Ge", "4i", 0.1067, 0, 0.8103], ["Ge", "4i", 0.3516, 0, 0.4731], ["Ge", "4i", 0.3799, 0, 0.849]], "relaxed_in": "r²SCAN", "starting_structure": "a calculated one from the Materials Project"}, "ground_state": {"method": "r²SCAN", "program": "our DFT code", "energy_above_hull_meV_per_atom": 0, "magnetic_order_without_4f_moments": "none", "kind_of_order_is_decided_in_this_method": false}, "notes_on_the_results": {"notes": ["The remaining notes are on the crystal's structure and ground state.", "The magnetic order is undecided, since the lowest states are too close to rank with confidence."]}, "run_times": {"this_property": ["Our DFT code, r²SCAN single point with Bader charges (17 atoms, 240 k-points): 36 s on 16 vCPUs (AMD EPYC)."]}}